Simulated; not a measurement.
{"formula": "CsRbAl2F8", "space_group": "R-3", "property": "Bader charges", "method": {"name": "r²SCAN, with Bader's analysis of the density", "program": "our DFT code", "known_error": "In our tests on over 100 crystals, our DFT code's and VASP's mean charges of an element differed by 0.01 e in the median, and by about 0.3 e at most, in perchlorates, where our DFT code's match a calculation with all the electrons."}, "notes": ["A Bader charge is not an oxidation state: in a salt it's usually smaller, and in an alloy it also counts how the atoms share the space.", "Our own script averages the atoms' charges, and gives any maximum of the density on a bond between two like atoms of a non-metal or metalloid to those atoms.", "The remaining notes are on the crystal's structure and ground state.", "The gap of a halide in r²SCAN is typically 25 to 35% too narrow, by our tests."], "caution": "The crystal's structure or ground state is in some doubt; see the notes after the results.", "structure": {"cell": {"a": 6.381, "c": 19.664}, "sites": [["Cs", "3a", 0, 0, 0], ["Rb", "3b", 0, 0, 0.5], ["Al", "6c", 0, 0, 0.2598], ["F", "6c", 0, 0, 0.3454], ["F", "18f", 0.0342, 0.2652, 0.767]], "relaxed_in": "r²SCAN", "starting_structure": "a calculated one from the Alexandria database"}, "values": {"mean_charges_e": {"Cs": 0.95, "Rb": 0.94, "Al": 2.61, "F": -0.89}, "mean_basin_volumes_Å3": {"Cs": 37.0, "Rb": 27.1, "Al": 3.5, "F": 19.1}}, "ground_state": {"method": "r²SCAN", "program": "our DFT code", "energy_above_hull_meV_per_atom": 112, "magnetic_order": "none"}, "notes_on_the_results": {"notes": ["The basins leave out 3% of the cell, where the density is under 0.001 electrons per bohr³.", "The remaining notes are on the crystal's structure and ground state.", "The crystal's relaxation moved far from the starting structure."]}, "run_times": {"this_property": ["Our DFT code, r²SCAN single point with Bader charges (12 atoms, 196 k-points): 7 s on 4 vCPUs (AMD EPYC)."]}}